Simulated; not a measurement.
{"formula": "La3Mg3Ir", "space_group": "Fd-3m", "property": "electric field gradients and quadrupole couplings", "method": {"name": "r²SCAN", "program": "dft", "known_error": "These runs use's own PAW data, which differ from the ground state's."}, "notes": ["The gradients are for atoms at rest. Vzz is the tensor's principal value of largest size. A coupling is the size of eQVzz/h, for the isotope's tabulated quadrupole moment Q (Stone, IAEA, INDC(NDS)-0833, 2021). A site's number counts its element's sites in the structure's order.", "Spin–orbit coupling is left out, which can move the gradients at and beside Ir. In our tests it moved some heavy elements' by next to nothing, and Bi's in Bi₂Se₃ by over half."], "caution": "Some of these results are doubtful; see the notes after them.", "structure": {"origin_choice": 2, "cell": {"a": 15.001}, "sites": [["La", "48f", 0.426, 0.125, 0.125], ["Mg", "16c", 0, 0, 0], ["Mg", "32e", 0.2, 0.2, 0.2], ["Ir", "16d", 0.5, 0.5, 0.5]], "relaxed_in": "r²SCAN", "starting_structure": "a guess, made by putting other elements into another crystal's structure, and relaxing or resizing it with learned potentials"}, "values": {"sites": {"La": {"Vzz_1e21_V_per_m2": null}, "Mg1": {"Vzz_1e21_V_per_m2": 0.41, "asymmetry": 0.0, "isotope": "25Mg", "quadrupole_coupling_size_MHz": 1.96, "highest_NQR_line_MHz": 0.588}, "Mg2": {"Vzz_1e21_V_per_m2": -0.16, "asymmetry": 0.0, "isotope": "25Mg", "quadrupole_coupling_size_MHz": 0.775, "highest_NQR_line_MHz": 0.233}, "Ir": {"Vzz_1e21_V_per_m2": 3.27, "asymmetry": 0.0, "Vzz_axis": "along ⟨111⟩", "isotope": "191Ir", "quadrupole_coupling_size_MHz": 64.5, "highest_NQR_line_MHz": 32.2}}}, "ground_state": {"method": "r²SCAN", "program": "dft", "energy_above_hull_meV_per_atom": 0, "magnetic_order": "none"}, "notes_on_the_results": {"notes": ["In 10²¹ V/m², Vzz comes out as +0.39 (asymmetry 0.20) at La. That isn't given as a value, since it changes much with the k-points.", "At Ir, a coarser mesh of k-points changes the gradient by 9%.", "Among the atoms of Ir, Vzz lies along 4 different directions.", "By Löwdin's projections in the DFT code, Ir's d orbitals hold 8.08 electrons, and dxy + dx²−y² − (dxz + dyz)/2 − dz² is −0.05, with z along the axis of Vzz. These counts move charge from anions to cations, so they compare only between sites with like neighbours, and to about 0.03 electron. A positive imbalance makes Vzz more positive, but uneven p orbitals, which aren't counted, often outweigh it.", "The gradient at Ir is less sure than the known error says.", "At Mg1 and Mg2, a coarser mesh of k-points may change the gradient by up to a quarter, or by 0.04 × 10²¹ V/m² where it is small."]}, "run_times": {"this_property": ["r²SCAN single point with electric field gradients (28 atoms, 5×5×5 k-mesh): 43 s on 4 vCPUs (Intel Xeon).", "r²SCAN single point with electric field gradients on a coarser k-mesh as a check (28 atoms, 4×4×4 k-mesh): 50 s on 4 vCPUs (Intel Xeon).", "r²SCAN single point (28 atoms, 5×5×5 k-mesh): 26 s on 16 vCPUs (Intel Xeon).", "Together these used 13 vCPU-minutes."]}}